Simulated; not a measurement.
{"series": "AlN with n Mg on cation sites and n Hf on cation sites, in a cell of 48 formula units, as a film at -2% strain", "what_changes": "the number n", "about": "These values are gathered from the members' own records, and the series may have further members that aren't given here. A pair of members is compared in the methods that have both. The methods disagree on it if two put it in opposite orders, each by more than any stated margin, and it's otherwise too close to tell if one is within that margin. Signs are counted likewise. A percentage is null where the mean size is within the margin. Agreement between methods doesn't show that they're right.", "quantities": [{"quantity": "the wurtzite phase's gap, in eV", "methods_and_checks": ["DFT, from structures that the learned potential PET-MAD proposed. Each semilocal functional has its own relaxations, and any other method is a single point on those of r²SCAN+rVV10. A film is a bulk cell, strained from its own composition's stress-free wurtzite phase. The gap counts a defect's level. The nearest checks against measurements follow. The HSE06 gap, against AlScN, AlBN, AlYN and ZnMgO films: 12% off on 13 values (mark 10%); the changes are 39% off; 7 of 8 go the right way. This missed our marks."], "members": [{"member": "n = 0 (Al48N48)", "r²SCAN+rVV10": 5.27, "r²SCAN": 5.27, "PBEsol": 4.45, "LDA": 4.77, "HSE06": 6.02, "G₀W₀@r²SCAN": 6.83}, {"member": "n = 4 (Al40Mg4Hf4N48)", "r²SCAN+rVV10": 3.2, "r²SCAN": 3.22, "PBEsol": 2.75, "LDA": 2.75, "HSE06": 3.99}, {"member": "n = 8 (Al32Mg8Hf8N48)", "r²SCAN+rVV10": 2.62, "r²SCAN": 2.64, "PBEsol": 2.2, "LDA": 2.19, "HSE06": 3.37}], "agreement": {"margin": 0.03, "all methods": {"on_each_member's_sign": {"agree": 3, "disagree": 0}, "on_each_pair's_order": {"agree": 3, "disagree": 0}}, "r²SCAN against r²SCAN+rVV10": {"on_each_member's_sign": {"agree": 3, "disagree": 0}, "on_each_pair's_order": {"agree": 3, "disagree": 0}, "mean_difference": 0.0133, "mean_absolute_difference_as_percent_of_the_mean_size": 0.4, "mean_absolute_difference_in_changes_between_members_as_percent_of_their_mean_size": 0.8}, "PBEsol against r²SCAN+rVV10": {"on_each_member's_sign": {"agree": 3, "disagree": 0}, "on_each_pair's_order": {"agree": 3, "disagree": 0}, "mean_difference": -0.563, "mean_absolute_difference_as_percent_of_the_mean_size": 15.2, "mean_absolute_difference_in_changes_between_members_as_percent_of_their_mean_size": 15.1}, "LDA against r²SCAN+rVV10": {"on_each_member's_sign": {"agree": 3, "disagree": 0}, "on_each_pair's_order": {"agree": 3, "disagree": 0}, "mean_difference": -0.46, "mean_absolute_difference_as_percent_of_the_mean_size": 12.4, "mean_absolute_difference_in_changes_between_members_as_percent_of_their_mean_size": 2.6}, "HSE06 against r²SCAN+rVV10": {"on_each_member's_sign": {"agree": 3, "disagree": 0}, "on_each_pair's_order": {"agree": 3, "disagree": 0}, "mean_difference": 0.763, "mean_absolute_difference_as_percent_of_the_mean_size": 20.6, "mean_absolute_difference_in_changes_between_members_as_percent_of_their_mean_size": 1.5}}}, {"quantity": "the barrier to uniform reversal by the layered hexagonal structure, in meV per formula unit", "methods_and_checks": ["DFT, from structures that the learned potential PET-MAD proposed. Each semilocal functional has its own relaxations, and any other method is a single point on those of r²SCAN+rVV10. A film is a bulk cell, strained from its own composition's stress-free wurtzite phase. A barrier is its top over the starting state, so it leaves out the larger climb from any lower structure on the way. Barriers have no measured values. The nearest checks against measurements follow, for r²SCAN+rVV10. The steepest slope of a uniform reversal's energy against its polarisation, in stress-free cells, against alloy films' coercive fields: 4.0 times as large on 9 values (mark 50%). This missed our marks. In clamped AlScN it's 6 times. Films switch by nuclei and moving walls. That slope's relative changes, against those of coercive fields: the changes are 39% off; 12 of 14 go the right way. This met our marks."], "members": [{"member": "n = 0 (Al48N48)", "r²SCAN+rVV10": 609.6, "r²SCAN": 611.4, "PBEsol": 567.5, "LDA": 583.8, "HSE06": 603.5, "RPA@r²SCAN": 605.1}, {"member": "n = 4 (Al40Mg4Hf4N48)", "r²SCAN+rVV10": 476.8, "r²SCAN": 479.0, "PBEsol": 439.9, "LDA": 450.3, "HSE06": 473.0}, {"member": "n = 8 (Al32Mg8Hf8N48)", "r²SCAN+rVV10": 401.1, "r²SCAN": 406.9, "PBEsol": 366.1, "LDA": 370.3, "HSE06": 401.1}], "agreement": {"margin": 2.0, "all methods": {"on_each_member's_sign": {"agree": 3, "disagree": 0}, "on_each_pair's_order": {"agree": 3, "disagree": 0}}, "r²SCAN against r²SCAN+rVV10": {"on_each_member's_sign": {"agree": 3, "disagree": 0}, "on_each_pair's_order": {"agree": 3, "disagree": 0}, "mean_difference": 3.27, "mean_absolute_difference_as_percent_of_the_mean_size": 0.7, "mean_absolute_difference_in_changes_between_members_as_percent_of_their_mean_size": 1.9}, "PBEsol against r²SCAN+rVV10": {"on_each_member's_sign": {"agree": 3, "disagree": 0}, "on_each_pair's_order": {"agree": 3, "disagree": 0}, "mean_difference": -38.0, "mean_absolute_difference_as_percent_of_the_mean_size": 7.7, "mean_absolute_difference_in_changes_between_members_as_percent_of_their_mean_size": 3.4}, "LDA against r²SCAN+rVV10": {"on_each_member's_sign": {"agree": 3, "disagree": 0}, "on_each_pair's_order": {"agree": 3, "disagree": 0}, "mean_difference": -27.7, "mean_absolute_difference_as_percent_of_the_mean_size": 5.6, "mean_absolute_difference_in_changes_between_members_as_percent_of_their_mean_size": 2.4}, "HSE06 against r²SCAN+rVV10": {"on_each_member's_sign": {"agree": 3, "disagree": 0}, "on_each_pair's_order": {"agree": 3, "disagree": 0}, "mean_difference": -3.3, "mean_absolute_difference_as_percent_of_the_mean_size": 0.7, "mean_absolute_difference_in_changes_between_members_as_percent_of_their_mean_size": 2.9}}}, {"quantity": "the barrier on the lowest free path found, in meV per formula unit", "methods_and_checks": ["DFT, from structures that the learned potential PET-MAD proposed. Each semilocal functional has its own relaxations, and any other method is a single point on those of r²SCAN+rVV10. A film is a bulk cell, strained from its own composition's stress-free wurtzite phase. A barrier is its top over the starting state, so it leaves out the larger climb from any lower structure on the way. On a free path the rows of atoms needn't reverse in step, so its barrier depends on the cell's size. The main method is r²SCAN+rVV10. The other methods have only the saddle that is highest in the main one. Barriers have no measured values. The nearest checks against measurements follow, for r²SCAN+rVV10. The steepest slope of a uniform reversal's energy against its polarisation, in stress-free cells, against alloy films' coercive fields: 4.0 times as large on 9 values (mark 50%). This missed our marks. In clamped AlScN it's 6 times. Films switch by nuclei and moving walls. That slope's relative changes, against those of coercive fields: the changes are 39% off; 12 of 14 go the right way. This met our marks."], "members": [{"member": "n = 0 (Al48N48)", "r²SCAN+rVV10": 106.1, "r²SCAN": 101.7, "PBEsol": 104.1, "LDA": 108.2, "HSE06": 102.7}, {"member": "n = 4 (Al40Mg4Hf4N48)", "r²SCAN+rVV10": 94.0, "r²SCAN": 89.8, "PBEsol": 91.6, "LDA": 95.8, "HSE06": 89.9}, {"member": "n = 8 (Al32Mg8Hf8N48)", "r²SCAN+rVV10": 69.3, "r²SCAN": 65.1, "PBEsol": 67.0, "LDA": 70.8, "HSE06": 64.5}], "agreement": {"margin": 2.0, "all methods": {"on_each_member's_sign": {"agree": 3, "disagree": 0}, "on_each_pair's_order": {"agree": 3, "disagree": 0}}, "r²SCAN against r²SCAN+rVV10": {"on_each_member's_sign": {"agree": 3, "disagree": 0}, "on_each_pair's_order": {"agree": 3, "disagree": 0}, "mean_difference": -4.27, "mean_absolute_difference_as_percent_of_the_mean_size": 4.8, "mean_absolute_difference_in_changes_between_members_as_percent_of_their_mean_size": 0.5}, "PBEsol against r²SCAN+rVV10": {"on_each_member's_sign": {"agree": 3, "disagree": 0}, "on_each_pair's_order": {"agree": 3, "disagree": 0}, "mean_difference": -2.23, "mean_absolute_difference_as_percent_of_the_mean_size": 2.5, "mean_absolute_difference_in_changes_between_members_as_percent_of_their_mean_size": 1.1}, "LDA against r²SCAN+rVV10": {"on_each_member's_sign": {"agree": 3, "disagree": 0}, "on_each_pair's_order": {"agree": 3, "disagree": 0}, "mean_difference": 1.8, "mean_absolute_difference_as_percent_of_the_mean_size": 2.0, "mean_absolute_difference_in_changes_between_members_as_percent_of_their_mean_size": 1.6}, "HSE06 against r²SCAN+rVV10": {"on_each_member's_sign": {"agree": 3, "disagree": 0}, "on_each_pair's_order": {"agree": 3, "disagree": 0}, "mean_difference": -4.1, "mean_absolute_difference_as_percent_of_the_mean_size": 4.6, "mean_absolute_difference_in_changes_between_members_as_percent_of_their_mean_size": 3.8}}}, {"quantity": "the polarisation that reverses by the layered hexagonal structure, in μC/cm²", "methods_and_checks": ["DFT, from structures that the learned potential PET-MAD proposed. Each semilocal functional has its own relaxations, and any other method is a single point on those of r²SCAN+rVV10. A film is a bulk cell, strained from its own composition's stress-free wurtzite phase. The nearest checks against measurements follow, for r²SCAN+rVV10. The polarisation, against the remanent one of AlScN, AlBN, AlYN, AlGdN, GaScN and ZnMgO films: 7% off on 15 values (mark 10%); the changes are 37% off; 6 of 6 go the right way. This met our marks."], "members": [{"member": "n = 0 (Al48N48)", "r²SCAN+rVV10": 144.7, "r²SCAN": 144.4, "PBEsol": 143.8, "LDA": 146.3}, {"member": "n = 4 (Al40Mg4Hf4N48)", "r²SCAN+rVV10": 135.3, "r²SCAN": 135.0, "PBEsol": 134.4, "LDA": 136.6}, {"member": "n = 8 (Al32Mg8Hf8N48)", "r²SCAN+rVV10": 128.4, "r²SCAN": 128.3, "PBEsol": 127.6, "LDA": 129.3}], "agreement": {"margin": 0.3, "all methods": {"on_each_member's_sign": {"agree": 3, "disagree": 0}, "on_each_pair's_order": {"agree": 3, "disagree": 0}}, "r²SCAN against r²SCAN+rVV10": {"on_each_member's_sign": {"agree": 3, "disagree": 0}, "on_each_pair's_order": {"agree": 3, "disagree": 0}, "mean_difference": -0.233, "mean_absolute_difference_as_percent_of_the_mean_size": 0.2, "mean_absolute_difference_in_changes_between_members_as_percent_of_their_mean_size": 1.2}, "PBEsol against r²SCAN+rVV10": {"on_each_member's_sign": {"agree": 3, "disagree": 0}, "on_each_pair's_order": {"agree": 3, "disagree": 0}, "mean_difference": -0.867, "mean_absolute_difference_as_percent_of_the_mean_size": 0.6, "mean_absolute_difference_in_changes_between_members_as_percent_of_their_mean_size": 0.6}, "LDA against r²SCAN+rVV10": {"on_each_member's_sign": {"agree": 3, "disagree": 0}, "on_each_pair's_order": {"agree": 3, "disagree": 0}, "mean_difference": 1.27, "mean_absolute_difference_as_percent_of_the_mean_size": 0.9, "mean_absolute_difference_in_changes_between_members_as_percent_of_their_mean_size": 4.3}}}]}